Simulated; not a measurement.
{"formula": "(NH4)2C4O4", "space_group": "C2/m", "property": "effective masses", "method": {"name": "r²SCAN+rVV10 without spin–orbit coupling or phonons, as the bare bands' conductivity masses, averaged over each edge's carriers at 300 K", "program": "The DFT code and BoltzTraP2 26.3.1"}, "notes": ["A carrier's mass is the harmonic mean over directions.", "The distance to the next band is the least at one k-point, among the states within 0.1 eV of the edge.", "Coordinates of k are in the reciprocal axes of the conventional cell.", "The remaining notes are on the crystal's structure and ground state.", "In a crystal of molecules, the gap in r²SCAN+rVV10 was typically 35 to 45% narrower than by G₀W₀ in our tests."], "caution": "Some of these results are doubtful; see the notes after them.", "values": {"electron_mass_mₑ": 2.1, "electron_masses_by_direction_mₑ": {"at 14° from c": 0.99, "at 14° from the normal to the bc plane": 2.5, "along b": 25}, "electron_density_of_states_mass_mₑ": 3.1, "effective_density_of_conduction_states_at_300_K_per_cm3": 1.4e+20, "conduction_bottom_at": "Γ", "distance_to_the_next_conduction_band_eV": 2.75, "hole_mass_mₑ": 10, "hole_masses_by_direction_mₑ": {"along a": 4.2, "along b": 29, "normal to the ab plane": 47}, "hole_density_of_states_mass_mₑ": 16, "effective_density_of_valence_states_at_300_K_per_cm3": 1.5e+21, "valence_top_at": "near k = (0.6, 0, −0.45)", "distance_to_the_next_valence_band_eV": 0.49}, "structure": {"cell": {"a": 8.171, "b": 10.427, "c": 4.051, "beta": 109.95}, "sites": [["C", "4i", 0.0658, 0, 0.4633], ["C", "4i", 0.2229, 0, 0.366], ["H", "8j", 0.0558, 0.3393, 0.8568], ["H", "8j", 0.0974, 0.2266, 0.165], ["O", "8j", 0.218, 0.392, 0.6717], ["N", "4g", 0, 0.2831, 0]], "relaxed_in": "r²SCAN+rVV10", "starting_structure": "a measured one from the Crystallography Open Database"}, "ground_state": {"method": "r²SCAN+rVV10", "program": "dft", "energy_above_hull_meV_per_atom": 181, "magnetic_order": "none"}, "notes_on_the_results": {"on_the_method": {"known_error": "We have no test on crystals of molecules or on bands as narrow as its holes', whose masses depend strongly on the functional, and whose real carriers often hop as small polarons."}}, "run_times": {"this_property": ["r²SCAN+rVV10 single point with band energies, 5 runs (18 atoms, 75 k-points): from 6 s (bands at 104 k-points) to 12 s (bands at 256 k-points) on 16 vCPUs (Intel Xeon), summing to 49 s.", "r²SCAN+rVV10 single point with band energies (18 atoms, 75 k-points, bands at 1 k-point): 9 s on 4 vCPUs (Intel Xeon).", "BoltzTraP2, band interpolation and Boltzmann transport (18 atoms, 2 bands, 615 irreducible k-points): 10 s on 4 vCPUs (AMD EPYC).", "Together these used 14 vCPU-minutes."]}}